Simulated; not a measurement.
{"formula": "PbS", "space_group": "I4/mmm", "property": "dielectric response", "method": {"name": "r²SCAN perturbation theory for the field, and r²SCAN+rVV10 finite displacements for the vibrations, at 0 K", "program": "dft", "known_error": "In our tests of r²SCAN on salts of Pb or Bi, without spin–orbit coupling, the static permittivity was typically 17% from the measured one and up to 68% (12 crystals), and the electronic permittivity was typically 26% too low where it was over 10 (6 crystals)."}, "notes": ["The indices and the reflectance, at normal incidence, hold well below the gap and above the vibrations, and the polarisability is by Clausius and Mossotti's relation. A single permittivity is a mean over directions, and the single index and the reflectance follow from the mean electronic permittivity. The principal indices are listed lowest first, and the birefringence is their spread.", "Tensors have x along a and y in the plane of a and b, and a Born tensor is that of the atom at its site's listed position, with a row for each direction of the field.", "The listed frequencies are harmonic, at Γ and transverse, with each degenerate set given once. Stability away from Γ wasn't calculated.", "The remaining notes are on the crystal's structure and ground state.", "With spin–orbit coupling a gap in r²SCAN+rVV10 is usually too narrow, so it needn't be nearer the real one than the gap without."], "caution": "Some of these results are doubtful; see the notes after them.", "values": {"static_permittivity": 153, "electronic_permittivity": 10.1, "ionic_permittivity": 143, "refractive_index": 3.18, "principal_refractive_indices": [2.599, 3.437, 3.437], "birefringence": 0.839, "reflectance_below_the_gap": 0.272, "electronic_polarisability_Å3_per_formula_unit": 10.2, "static_permittivity_tensor": [[225, 0, 0], [0, 225, 0], [0, 0, 8.71]], "electronic_permittivity_tensor": [[11.8, 0, 0], [0, 11.8, 0], [0, 0, 6.75]], "born_charges_e": [{"site": "Pb", "mean": 3.62, "tensor": [[4.5, 0, 0], [0, 4.5, 0], [0, 0, 1.88]]}, {"site": "S", "mean": -3.62, "tensor": [[-4.5, 0, 0], [0, -4.5, 0], [0, 0, -1.88]]}], "infrared_active_frequencies_cm-1": [54, 236], "permittivity_that_each_adds": [142, 0.65], "other_optical_frequencies_cm-1": [31, 78, 150, 227], "highest_polar_longitudinal_frequency_cm-1": 269}, "measured": ["Measured on PbS (rock-salt, Fm-3m): electronic permittivity 18.4.", "Measured on PbS (Fm-3m): electronic permittivity 17.9 (298 K).", "Measured on PbS (Fm-3m): highest zone-centre phonon 65 cm⁻¹ (at 300 K).", "Measured on PbS (Fm-3m): highest zone-centre phonon 65.04 cm⁻¹ (300 K, zone-centre TO phonon).", "Measured on PbS (Fm-3m): refractive index 4 (at 10600 nm, 298 K).", "Measured on PbS (Fm-3m): refractive index 4.3 (at 632 nm, 298 K).", "Measured on PbS (Fm-3m): refractive index 3.9 (at 589 nm).", "Measured on PbS (Fm-3m): static permittivity 175 (Lyddane-Sachs-Teller relation with measured phonon frequencies).", "Measured on PbS (phase not stated): static permittivity 175 (298 K, from measured phonon frequencies via Lyddane-Sachs-Teller relation).", "Measured on PbS (Fm-3m): static permittivity 172 (300 K).", "Measured on PbS (cubic, Fm-3m): zone-centre LO phonon 212 cm⁻¹.", "Measured on PbS (phase not stated): zone-centre LO phonon 26.3 meV, or 212 cm⁻¹ (4.2 K, tunnel diode conductance).", "Measured on PbS (phase not stated): zone-centre LO phonon 26.3 meV (4.2 K, tunnel diode conductance)."], "structure": {"cell": {"a": 4.184, "c": 13.014}, "sites": [["Pb", "4e", 0, 0, 0.1404], ["S", "4e", 0, 0, 0.3455]], "relaxed_in": "r²SCAN+rVV10", "starting_structure": "a calculated one from the Alexandria database"}, "ground_state": {"method": "r²SCAN+rVV10", "program": "dft", "energy_above_hull_meV_per_atom": 78, "magnetic_order": "none"}, "notes_on_the_results": {"notes": ["Of the 143 that the ions add to the mean permittivity, 142 comes from the vibration at 54 cm⁻¹ (kinetic energy 87% S and 13% Pb). The polar vibrations' mean frequency, weighted by what each adds and taken over inverse squares, is 54 cm⁻¹.", "The lowest optical vibration's kinetic energy is 100% Pb, and the highest one's 87% S and 13% Pb.", "With so narrow a gap the electronic permittivity can be far off.", "The structure's symmetry forbids piezoelectricity.", "The remaining notes are on the crystal's structure and ground state.", "The crystal lies 78 meV per atom above another structure of this formula, a measured one (COD 9013402) in space group Fm-3m.", "Spin–orbit coupling narrows the gap in r²SCAN+rVV10 little, if at all. In our tests on such compounds of Pb, Bi or Po, that gap was typically 20 to 30% narrower than HSE06's, which may itself be too wide."]}, "run_times": {"this_property": ["r²SCAN+rVV10 finite-difference Γ-point phonons with their ground state (4 atoms, 147 k-points): 17 s on 16 vCPUs (Intel Xeon).", "r²SCAN DFPT permittivity and Born charges with their ground state (4 atoms, 147 k-points, 1,176-point k-mesh for the density and further k-points of its own for the field's response): 82 s on 4 vCPUs (Intel Xeon).", "Together these used 10 vCPU-minutes."]}}